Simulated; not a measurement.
{"formula": "Ni5Ga2Ge", "space_group": "I4/mmm", "property": "orbital make-up of the electronic states", "method": {"name": "r²SCAN, with Löwdin's projections of the states", "program": "our DFT code", "known_error": "In our tests on 61 crystals, our DFT code and VASP agreed within 0.05 eV on a centre and 1 point on a share nine times in ten, but another choice of orbitals often changes a share by 10 to 60% of itself, and typically moves a centre by 0.1 eV, or by 0.3 for an early metal's d and 0.7 for a metal's p."}, "notes": ["Our DFT code projects the states on free atoms' orbitals, made orthogonal by Löwdin's method, and our own script averages over energy, so counts and shares are approximate.", "A shell's centre is the mean energy of the middle 80% of its filled states, over all its element's atoms, and its marks are the means around their 10% and 90% points. Its count includes its share of the bonds, so a formally empty shell has one too.", "Energies are from the Fermi level, and states are counted down to −12 eV, or −17 for Ga 4s, Ga 4p, Ge 4s and Ge 4p. A shell may have gaps between its marks, so its centre is a mean and needn't be a level. Weight in a distant band can pull a mark far out, and the centre too.", "Densities of states are of both spins, and are converged to about 5%, except beside narrow peaks and in dips. Those at the Fermi level are averaged over about 0.1 eV, so beside a steep edge they take in its tail.", "The rest of the states lies in shells that aren't named, such as most elements' outer s, or in no orbital, as between the atoms. Most metals' empty p shells aren't projected on, so their neighbours' counts and shares take in part of that weight."], "values": {"filled_shells": {"Ni 3d": {"electrons_per_atom": 8.9, "centre_eV": -2.06, "lower_mark_eV": -3.9, "upper_mark_eV": -0.7}, "Ga 4s": {"electrons_per_atom": 1.0, "centre_eV": -8.03, "lower_mark_eV": -11.5, "upper_mark_eV": -3.9}, "Ga 4p": {"electrons_per_atom": 2.5, "centre_eV": -4.94, "lower_mark_eV": -9.8, "upper_mark_eV": -1.4}, "Ge 4s": {"electrons_per_atom": 1.5, "centre_eV": -9.82, "lower_mark_eV": -11.5, "upper_mark_eV": -4.0}, "Ge 4p": {"electrons_per_atom": 3.1, "centre_eV": -4.81, "lower_mark_eV": -7.0, "upper_mark_eV": -2.2}}, "states_at_the_fermi_level_per_eV_per_atom": 0.42, "mean_states_per_eV_per_atom_in_ranges_from_the_fermi_level": {"−1.5 to 0 eV": 1.34, "−0.3 to 0 eV": 0.4, "0 to 0.3 eV": 0.49, "0 to 1.5 eV": 0.39}, "shares_at_the_fermi_level_percent": {"Ni 3d": 70, "Ga 4p": 13, "Ge 4p": 7, "Ga 4s": 2, "Ge 4s": 2, "the rest": 7}, "states_at_the_fermi_level_per_eV_per_atom_of_its_element": {"Ni 3d": 0.47, "Ga 4s": 0.028, "Ga 4p": 0.21, "Ge 4s": 0.054, "Ge 4p": 0.25}}, "structure": {"cell": {"a": 3.662, "c": 13.734}, "sites": [["Ni", "2a", 0, 0, 0], ["Ni", "8g", 0, 0.5, 0.1251], ["Ga", "4e", 0, 0, 0.2448], ["Ge", "2b", 0, 0, 0.5]], "relaxed_in": "r²SCAN", "starting_structure": "a calculated one from the Alexandria database"}, "ground_state": {"method": "r²SCAN", "program": "our DFT code", "energy_above_hull_meV_per_atom": 67, "magnetic_order": "none"}, "notes_on_the_results": {"notes": ["Within 1.5 eV of the Fermi level the density of states, per eV and atom and averaged over about 0.1 eV, is highest (2.86) at the lower end of that range. Within 1.5 eV of the Fermi level it is lowest (0.32) at +1.15 eV."]}, "run_times": {"this_property": ["Our DFT code, r²SCAN single point with density of states (8 atoms, 10×10×10 k-mesh, 19×19×19 k-mesh for the density of states): 40 s on 16 vCPUs (Intel Xeon)."]}}